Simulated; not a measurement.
{"property": "formation energy and charge levels of a defect in a 2D semiconductor or insulator", "host": "monolayer MoS₂ (2H) under 4% biaxial tension", "formula": "MoS2", "defect": "P on a site of S", "symbol": "P_S", "series": ["Atoms on a site of S, in monolayer MoS₂ under 4% biaxial tension, with what is put in changing", "P_S in monolayer MoS₂, with the biaxial strain changing"], "method": "Plane-wave PAW DFT in our DFT code, on a free-standing monolayer that repeats only in its plane, with no symmetry and no vibrations. r²SCAN+rVV10 made 60 rough relaxations in a cell of 48 sites at one k-point, from different sites, remade bonds, random moves and net spins, and from the lowest neutral shapes among 120 relaxations in the learned potential PET-MAD and in another. r²SCAN+rVV10 relaxed the lowest few at each charge in the main cell of 108 sites at Γ, and HSE06, which has no dispersion here, relaxed the lowest few of those, and each charge's shape at the next. r²SCAN+rVV10 also tried HSE06's lowest. rev-vdW-DF2 relaxed only r²SCAN+rVV10's lowest, or failing that HSE06's. Each of these three functionals has its own lattice, which is strained and held. Forces were brought under 0.025 eV/Å. The charges from −2 to +2 were tried. The screened hybrid is a single point on HSE06's structure. It is r²SCAN with a share of exact exchange that follows the sheet's calculated screening, from 5% at short range to 100% at long range. Spin–orbit coupling is only in the values that name it, which are single points with any moment along the normal. Each listed charge's lowest state in the main cell was tested by our DFT code's search for lower electronic states. A charged cell is corrected to a lone defect by our own form of the dielectric-slab correction (after Komsa and others, Phys. Rev. X 4, 031044), with r²SCAN+rVV10's static polarisabilities and the far atoms' potentials.", "lab_check_and_known_error": "This kind missed its lab check for levels, sites and ionisation energies, and passed it for the type of doping. The levels were measured by tunnelling in Mo and W dichalcogenides on substrates, while these sheets are free, and are themselves uncertain by 0.1 to 0.35 eV. With spin–orbit shifts added, HSE06's one-electron levels missed 21 measured depths by 0.30 eV on average (14% of the gap, against a mark of 10%), mostly by being shallower, and ordered 87% of clearly different pairs rightly. Its charge transition levels missed 12 by 0.29 eV (15%), the screened hybrid's by 0.27 (14%), and both ordered only 55% rightly. HSE06 had the measured type of doping in 24 of 26 cases, and the site, shape or spin in 10 of 14, some of them measured on thicker crystals, and two hosts' ionisation energies missed by 3% on average. Before doubtful measurements were set aside those were 25 of 29, 10 of 15 and, for three hosts, 6%. No formation energy was checked against a measurement. In r²SCAN+rVV10, and mostly in Mo and W dichalcogenides, a cell about twice as large moved formation energies and levels by 0.02 eV on average (under 1% of the mean energy or gap), though a shallow carrier's can move by 0.2. In that functional VASP repeated 49 formation energies to 0.02 eV on average (0.7% of their mean size), and 99 levels to under 0.01 eV (0.3% of the gap). In 59 cases from across this kind, a search with three times the starts found an HSE06 state that was over 0.1 eV lower (4% of a typical gap) at 10 of 195 charges, by up to 0.85 eV, though at none in a Mo or W dichalcogenide.", "definitions": "A defect counts as named while its guests stay near their sites and no other atom leaves its own by most of a bond. Other defects of the same atoms, such as swaps, weren't searched in full. Charge transition levels are thermodynamic, between the lowest shapes and spins found at each charge, and include the weakly screened energy of charging a sheet in vacuum. Of the band gaps, only the screened hybrid's and G₀W₀'s have that energy too, so a level just beyond another method's edge (a negative depth) can be inside a free sheet's gap. The screened hybrid's depths can be a few tenths of an eV too large, as its gap is mostly wider than G₀W₀'s and lacks spin–orbit coupling. A substrate or a dielectric would narrow the gap, and make donors and acceptors shallower. A carrier spreads over the cell if its mean weight on the outer half of the atoms is over 60% of that on all. A charge that is only such a carrier isn't counted, and a method that doesn't hold a charge has no value for its levels. A defect that is positive at mid-gap acts as a donor, and one that is negative as an acceptor, while a neutral one may still be a deep trap. There two charges are given where a level lies within 0.1 eV, and a neutral defect's spread carrier counts as given up. The screening length is 2π times the in-plane polarisability. One-electron levels are Kohn–Sham eigenvalues above that method's valence band, aligned by the far atoms with no charge correction. They're among the ten bands on either side of the last filled one, less those that spread over the cell. Without spin or spin–orbit coupling each holds two electrons. HSE06's solid reservoirs have r²SCAN+rVV10's cells, which are scaled to its own minimum unless they hold layers, chains or molecules. In a limit that is rich in one of the host's elements, the monolayer sets the other's, and no further compound is considered. A method in which the monolayer is unstable against its elements has no such limits. Heights count from the bent sheet, and nearest atoms are in Å from the defect's middle, with z along the normal. Moments are Hirshfeld's. A small v is a vacancy.", "notes": ["P_S(+1) is counted, in r²SCAN+rVV10 and the runs that start from it, with another shape. There: One P lies 0.52 Å inwards from a site of S, with 1 S at 2.35 Å and 3 Mo at 2.35 Å.", "At the charge +2, r²SCAN+rVV10 didn't hold a further hole at the defect.", "At the charge -2, r²SCAN+rVV10 didn't hold a further electron at the defect.", "In the screened hybrid the charge +1 is stable over less than 0.15 eV, which is within the method's error."], "host_values": {"lattice_constants_Å": {"HSE06": [3.276], "r²SCAN+rVV10": [3.299], "rev-vdW-DF2": [3.297]}, "bonds_in_HSE06_Å": {"Mo–S": [2.42]}, "band_gap_eV": {"HSE06": 1.29, "screened hybrid": 1.76, "r²SCAN+rVV10": 0.88, "rev-vdW-DF2": 0.9, "r²SCAN+rVV10 with spin–orbit coupling": 0.88}, "valence_band_from_the_vacuum_eV": {"HSE06": -6.16, "screened hybrid": -6.36, "r²SCAN+rVV10": -5.9, "rev-vdW-DF2": -5.94, "r²SCAN+rVV10 with spin–orbit coupling": -5.9}, "static_screening_length_in_r²SCAN+rVV10_Å": 46.4, "formation_energy_eV_per_formula_unit": {"HSE06": -2.77, "r²SCAN+rVV10": -2.63, "rev-vdW-DF2": -2.54}}, "formation_energy_when_neutral_eV": {"from black P and α-S": {"HSE06": 1.78, "r²SCAN+rVV10": 1.73, "rev-vdW-DF2": 1.68}, "on the two limits": "They are lower bounds, since a guest's own compounds with the host's elements may form first, which can raise them by several eV.", "Mo-rich, with P from black P": {"HSE06": 0.39, "r²SCAN+rVV10": 0.41, "rev-vdW-DF2": 0.41}, "S-rich, with P from black P": {"HSE06": 1.78, "r²SCAN+rVV10": 1.73, "rev-vdW-DF2": 1.68}}, "charge_with_the_Fermi_level_at_mid_gap": {"HSE06": "0 or -1", "screened hybrid": "0 or -1", "r²SCAN+rVV10": "0 or -1", "rev-vdW-DF2": "0 or -1"}, "charges_stable_within_the_gap": {"HSE06": [0, -1], "screened hybrid": [1, 0, -1]}, "charge_transition_levels": [{"transition": "(+1/0)", "caution": "Some of these results are doubtful; see the notes after them.", "from_the_vacuum_eV": {"HSE06": -6.44, "screened hybrid": -6.35, "r²SCAN+rVV10": -6.63, "r²SCAN+rVV10 with spin–orbit coupling": -6.63}, "above_the_valence_band_eV": {"HSE06": -0.28, "screened hybrid": 0.01, "r²SCAN+rVV10": -0.72, "r²SCAN+rVV10 with spin–orbit coupling": -0.73}, "below_the_conduction_band_eV": {"HSE06": 1.57, "screened hybrid": 1.75, "r²SCAN+rVV10": 1.6, "r²SCAN+rVV10 with spin–orbit coupling": 1.6}, "notes_on_the_results": {"caution": ["At the charge +1, r²SCAN+rVV10 has another shape or spin than HSE06, and rev-vdW-DF2 starts from that. At the charge +1 the carrier is lower when spread over the cell in r²SCAN+rVV10, where a higher state that holds it is counted."]}}, {"transition": "(0/-1)", "from_the_vacuum_eV": {"HSE06": -5.56, "screened hybrid": -5.53, "r²SCAN+rVV10": -5.44, "rev-vdW-DF2": -5.49, "r²SCAN+rVV10 with spin–orbit coupling": -5.44}, "above_the_valence_band_eV": {"HSE06": 0.6, "screened hybrid": 0.83, "r²SCAN+rVV10": 0.46, "rev-vdW-DF2": 0.45, "r²SCAN+rVV10 with spin–orbit coupling": 0.46}, "below_the_conduction_band_eV": {"HSE06": 0.69, "screened hybrid": 0.92, "r²SCAN+rVV10": 0.42, "rev-vdW-DF2": 0.45, "r²SCAN+rVV10 with spin–orbit coupling": 0.42}}], "agreement_of_the_methods": "HSE06, r²SCAN+rVV10 and rev-vdW-DF2 agree on the sign of the formation energy from the elements, and span 0.10 eV, or 6% of the largest. HSE06, screened hybrid, r²SCAN+rVV10 and rev-vdW-DF2 agree on its charge at mid-gap, though a level lies close to there. From the vacuum, the 3 functionals' (+1/0) levels span 0.28 eV, or 22% of HSE06's gap. From the vacuum, the 4 functionals' (0/-1) levels span 0.12 eV, or 9% of HSE06's gap.", "states": [{"charge": 1, "method": "HSE06", "net_spin_μB": 0, "structure": "One P lies on a site of S, with 3 Mo at 2.40 Å.", "one_electron_levels_in_the_gap_eV": {"HSE06": ["0.22: empty, 57% on Mo, 32% on S, 11% on P"], "r²SCAN+rVV10 with spin–orbit coupling": ["0.39 (×2): empty"]}, "charge_correction_eV": 0.68, "nearest_atoms": ["P 0.00 0.00 1.47", "Mo 0.00 -1.90 0.01", "Mo -1.65 0.95 0.01", "Mo 1.65 0.95 0.01", "S 0.00 0.00 -1.50", "S -1.64 2.86 1.51", "S 1.65 -2.85 1.51", "S 3.30 -0.01 1.51", "S 1.64 2.86 1.51", "S -3.30 -0.01 1.51", "S -1.65 -2.85 1.51"]}, {"charge": 0, "method": "HSE06", "net_spin_μB": 1, "structure": "One P lies 0.08 Å inwards from a site of S, with 3 Mo at 2.40 Å.", "largest_moments_μB": ["P 0.36", "Mo 0.11", "Mo 0.11", "Mo 0.11"], "Bader_charges_e": ["P -0.41"], "one_electron_levels_in_the_gap_eV": {"HSE06": ["0.56: down, empty, 44% on Mo, 30% on P, 26% on S"], "r²SCAN+rVV10 with spin–orbit coupling": ["0.15: empty"]}, "nearest_atoms": ["P 0.00 0.00 1.43", "Mo 0.00 -1.92 0.00", "Mo -1.66 0.96 0.00", "Mo 1.66 0.96 0.00", "S 0.00 0.00 -1.50", "S -1.64 2.86 1.51", "S -3.30 -0.01 1.51", "S 1.65 -2.85 1.51", "S 3.30 -0.01 1.51", "S 1.64 2.86 1.51", "S -1.66 -2.85 1.51"]}, {"charge": -1, "method": "HSE06", "net_spin_μB": 0, "structure": "One P lies 0.06 Å outwards from a site of S, with 3 Mo at 2.46 Å.", "Bader_charges_e": ["P -0.46"], "one_electron_levels_in_the_gap_eV": {"HSE06": ["0.10: filled, 59% on Mo, 33% on S, 8% on P"], "r²SCAN+rVV10 with spin–orbit coupling": ["0.11 (×2): filled"]}, "charge_correction_eV": 0.71, "nearest_atoms": ["P 0.00 0.00 1.55", "Mo 0.00 -1.89 -0.02", "Mo -1.63 0.94 -0.03", "Mo 1.63 0.94 -0.02", "S 0.00 0.00 -1.53", "S -1.63 2.83 1.50", "S 1.63 -2.82 1.50", "S 1.63 2.83 1.50", "S -3.26 0.00 1.50", "S 3.26 0.00 1.50", "S -1.63 -2.82 1.50"]}], "run_times": ["r²SCAN+rVV10 single point in our DFT code (48 atoms): 20 s on 4 vCPUs (AMD EPYC).", "r²SCAN+rVV10 rough relaxations of the search, up to eight in turn, in our DFT code, 15 runs (48 atoms): 18 to 1,050 s each on 4 vCPUs (AMD EPYC 9755).", "relaxations with a learned potential, and not DFT (48 atoms): 2 s on one shared H100.", "relaxations with the learned potential PET-MAD, and not DFT (48 atoms): 85 s on 16 vCPUs (AMD EPYC).", "r²SCAN+rVV10 single point in our DFT code, 5 runs (108 atoms): 23 to 105 s each on 16 vCPUs (AMD EPYC, AMD EPYC 9755, Intel Xeon 6975P-C, Intel Xeon Platinum 8488C).", "r²SCAN+rVV10 relaxation in our DFT code, 7 runs (108 atoms): 60 to 211 s each on 16 vCPUs (AMD EPYC 9755, Intel Xeon 6975P-C).", "HSE06 single point in our DFT code (108 atoms): 11 s on one H200.", "HSE06 relaxation in our DFT code, 5 runs (108 atoms): 12 to 21 s each on one H100.", "HSE06 search for a lower electronic state in our DFT code, 3 runs (108 atoms): 31 to 69 s each on one H100.", "r²SCAN+rVV10 search for a lower electronic state in our DFT code, 3 runs (108 atoms): 357 to 472 s each on 16 vCPUs (AMD EPYC 9755, Intel Xeon 6975P-C).", "screened hybrid single point in our DFT code (108 atoms): 22 s on one H200.", "screened hybrid single point with a search for a lower electronic state in our DFT code, 3 runs (108 atoms): 31 to 71 s each on one H100.", "rev-vdW-DF2 single point in our DFT code (108 atoms): 31 s on 16 vCPUs (AMD EPYC).", "rev-vdW-DF2 relaxation with a search for a lower electronic state in our DFT code, 3 runs (108 atoms): 65 to 201 s each on 16 vCPUs (AMD EPYC 9755, Intel Xeon 6975P-C).", "r²SCAN+rVV10 spin–orbit single point in our DFT code (108 atoms): 16 s on one H200.", "r²SCAN+rVV10 spin–orbit single point with a search for a lower electronic state in our DFT code, 3 runs (108 atoms): 16 to 31 s each on one H100."]}